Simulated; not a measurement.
{"formula": "C5H6N10O", "space_group": "P-1", "property": "Bader charges", "method": {"name": "r²SCAN+rVV10, with Bader's analysis of the density", "program": "our DFT code", "known_error": "In our tests on over 100 crystals, our DFT code's and VASP's mean charges of an element differed by 0.01 e in the median, and by about 0.3 e at most, in perchlorates, where our DFT code's match a calculation with all the electrons."}, "notes": ["Sites are numbered by element in the order of the structure's list, and are given only where an element's atoms differ by 0.05 e or more.", "A Bader charge is not an oxidation state: in a salt it's usually smaller, and in an alloy it also counts how the atoms share the space.", "Our own script averages the atoms' charges, and gives any maximum of the density on a bond between two like atoms of a non-metal or metalloid to those atoms.", "The remaining notes are on the crystal's structure and ground state.", "In a crystal of molecules, the gap in r²SCAN+rVV10 was typically 35 to 45% narrower than by G₀W₀ in our tests."], "structure": {"cell": {"a": 6.743, "b": 8.048, "c": 8.45, "alpha": 109.57, "beta": 109.63, "gamma": 92.27}, "sites": [["C", "2i", 0.039, 0.4064, 0.2077], ["C", "2i", 0.0378, 0.8311, 0.3541], ["C", "2i", 0.067, 0.7665, 0.498], ["C", "2i", 0.1616, 0.1583, 0.7723], ["C", "2i", 0.2203, 0.6859, 0.7277], ["H", "2i", 0.2335, 0.4906, 0.1107], ["H", "2i", 0.3385, 0.3687, 0.2411], ["H", "2i", 0.369, 0.2875, 0.7166], ["H", "2i", 0.4772, 0.2411, 0.9059], ["H", "2i", 0.4563, 0.7095, 0.4804], ["H", "2i", 0.4898, 0.087, 0.3616], ["O", "2i", 0.1018, 0.9405, 0.1763], ["N", "2i", 0.0051, 0.666, 0.6794], ["N", "2i", 0.0951, 0.2857, 0.465], ["N", "2i", 0.1192, 0.0897, 0.8808], ["N", "2i", 0.1443, 0.573, 0.9002], ["N", "2i", 0.1948, 0.8921, 0.319], ["N", "2i", 0.2403, 0.4588, 0.2201], ["N", "2i", 0.2628, 0.7519, 0.6114], ["N", "2i", 0.3141, 0.6314, 0.8589], ["N", "2i", 0.3612, 0.2008, 0.7785], ["N", "2i", 0.4667, 0.7801, 0.6089]], "relaxed_in": "r²SCAN+rVV10", "starting_structure": "a measured one from the Crystallography Open Database"}, "values": {"mean_charges_e": {"C": 1.2, "H": 0.46, "O": -0.34, "N": -0.84}, "charges_of_unlike_sites_e": {"C1": 1.55, "C2": 0.62, "C3": 1.05, "C4": 1.15, "C5": 1.61, "H1": 0.49, "H2": 0.47, "H3": 0.44, "H4": 0.5, "H5": 0.43, "H6": 0.45, "N1": -0.96, "N2": -0.69, "N3": -0.57, "N4": -0.77, "N5": -0.52, "N6": -1.24, "N7": -0.94, "N8": -0.81, "N9": -1.25, "N10": -0.68}, "mean_basin_volumes_Å3": {"C": 5.8, "H": 3.2, "O": 12.1, "N": 13.7}}, "ground_state": {"method": "r²SCAN+rVV10", "program": "our DFT code", "energy_above_hull_meV_per_atom": 375, "magnetic_order": "none"}, "run_times": {"this_property": ["Our DFT code, r²SCAN+rVV10 single point with Bader charges (44 atoms, 120 k-points): 34 s on 16 vCPUs (AMD EPYC)."]}}